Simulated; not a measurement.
{"material": "amorphous Hf₀.₆Ti₀.₄O₁.₄₅N₀.₃₆ on monolayer MoS₂", "family": "amorphous insulators on monolayer channels", "design": {"channel": "MoS2", "host": "Hf", "guest": "Ti", "share": 0.4, "nitrogen": 0.2}, "what": "one periodic stack of amorphous Hf₀.₆Ti₀.₄O₁.₄₅N₀.₃₆ and monolayer MoS₂, with two interfaces", "formula": "Hf24Mo12Ti16H8N16O60S24", "method": "A stack is periodic, with one perfect trigonal prismatic sheet of 12 formula units between the two faces of a film of the insulator. The film was melted and quenched alone by the learned potential PET-MAD, with every mass set to 25 u, and four hydrogens on each face, which extra anions balance (two H₂O in an oxide). Restraints kept it within 21 Å, the anions apart, and each hydrogen on an anion near its face. That potential, with D3's dispersion, laid the sheet on the film and set the stack's height. Then r²SCAN+rVV10 relaxed its atoms for up to about eight steps at Γ, and r²SCAN at one other k-point lined up the sheet and the film's middle by the potentials at their atoms. The insulator's edges are medians over 6 cells of the glass alone, which PET-MAD quenched and r²SCAN relaxed. They are from PBE0 with 1/ε∞ of exact exchange, in one snapshot of PET-MAD's zero-point and 300 K vibrations. The sheet is cut from the 2H crystal, as r²SCAN+rVV10 relaxes that. Its edges are the free sheet's in HSE06, each moved as spin–orbit coupling moves r²SCAN's. The code is our DFT code, but for the crystal, the spin–orbit shifts and the glass's ε∞, which are VASP's.", "check_against_measurements": {"summary": "This method failed its check, against 20 barriers for holes by photoemission on MoS₂ and WS₂ of one or more layers. A change of insulator was 1.31 eV off (root mean square), where 0.5 was allowed and predicting no change gives 1.28. The values were 1.0 eV off, and the worst, one each of TiO₂ and ZnO, 2.5 eV. Three changes of channel on silica were 0.95 eV off, against 0.57. Six conduction edges by internal photoemission were from 0.4 eV too low to 1.4 eV too high. These figures are from before hydrogen was tethered to the anions in the melt. The channel's gap, which the barrier for electrons subtracts, is unchecked, as are the density, the permittivity and the bonds.", "properties": {}}, "caveats": ["The barriers rest on the dipoles of the film's faces, which the potential and the assumed amount of hydrogen set, and the standard errors leave that out. The potential feels no long-range field, and nothing keeps a film unpolarised. So a stack's barriers are for the film's middle, between faces whose own can differ by 2 eV. An insulator that is grown on a sheet may meet it quite differently, and its screening of the sheet's gap isn't included.", "A stack has a gap if r²SCAN gives it over 0.3 eV at its one k-point. The others are averaged in, and the mean is unsound if they are the majority.", "By our own rule, a cell is partly crystallised if its cations' strongest Bragg peak is over half a perfect crystal's. Glassy ones have 0.15 to 0.4 of it, and some lie between.", "The hybrid's gaps of these glasses can miss those of real films by about 2 eV either way. Silica's is 9.9 eV against a measured 8.9 (Afanas'ev and Stesmans, 2000).", "The quick quench leaves defects in some films, such as molecules of water, or silicon with under four anions."], "against_photoemission": "This very pair wasn't compared. In the check's Hf₀.₆₄Al₀.₃₆O₁.₈₂ on multilayer MoS₂, the barrier for holes is 0.34 eV below one group's measured value. In the check's HfO₂ on multilayer MoS₂, the barrier for holes is 0.19 eV above the median of 2 series of measurements (whose values span 0.2 eV). Nitrogen moves the valence edge, and this design may miss by another amount.", "this_stack": {"electron_barrier_ev": 0.919, "hole_barrier_ev": 1.019, "r2scan_gap_at_one_k_point_ev": 2.108}, "mean_of_all_stacks": {"electron_barrier_ev": 1.142, "hole_barrier_ev": 0.796, "percent_with_a_gap": 100.0}, "partly_crystallised": false, "strongest_bragg_peak_of_the_cations": 0.206, "closest_pair_across_without_hydrogen": {"atoms": "S–O", "angstrom": 2.92}, "hydrogens_on_no_anion": 0, "oxygens_with_two_or_more_hydrogens": 1, "quench_ps": 13.8, "structure_from_learned_potential": {"lattice_angstrom": [[11.0, 0.0, 0.0], [-5.5, 9.526, 0.0], [0.0, 0.0, 23.449]], "sites_fractional": [["Mo", 0.1618, 0.666, 0.0528], ["S", 0.828, 0.3327, 0.9868], ["S", 0.8289, 0.3322, 0.1196], ["Mo", 0.3288, 0.9991, 0.0528], ["S", 0.9943, 0.6652, 0.9866], ["S", 0.9959, 0.6685, 0.1186], ["Mo", 0.1629, 0.1656, 0.0525], ["S", 0.8282, 0.8306, 0.9863], ["S", 0.8292, 0.8325, 0.1187], ["Mo", 0.3285, 0.4985, 0.0535], ["S", 0.995, 0.1654, 0.9864], ["S", 0.9943, 0.1644, 0.1178], ["Mo", 0.4943, 0.8315, 0.0528], ["S", 0.1625, 0.499, 0.9867], ["S", 0.1614, 0.4991, 0.1193], ["Mo", 0.4951, 0.3315, 0.0538], ["S", 0.1629, 0.9993, 0.9862], ["S", 0.162, 0.9992, 0.1189], ["Mo", 0.6616, 0.6645, 0.053], ["S", 0.3309, 0.3338, 0.9872], ["S", 0.3278, 0.3319, 0.1197], ["Mo", 0.8276, 0.9974, 0.0522], ["S", 0.494, 0.6637, 0.9872], ["S", 0.4954, 0.666, 0.1195], ["Mo", 0.6613, 0.1665, 0.0531], ["S", 0.3286, 0.8327, 0.9863], ["S", 0.3286, 0.8327, 0.1192], ["Mo", 0.8283, 0.4987, 0.0535], ["S", 0.4951, 0.1662, 0.987], ["S", 0.4947, 0.1647, 0.1195], ["Mo", 0.9957, 0.833, 0.0523], ["S", 0.661, 0.4967, 0.9874], ["S", 0.6619, 0.4991, 0.12], ["Mo", 0.995, 0.3326, 0.0526], ["S", 0.6609, 0.0004, 0.9873], ["S", 0.6614, 0.999, 0.1187], ["Hf", 0.1964, 0.0166, 0.6847], ["Hf", 0.3276, 0.0627, 0.4638], ["O", 0.208, 0.1246, 0.5139], ["O", 0.1823, 0.47, 0.6301], ["O", 0.0301, 0.6784, 0.3539], ["O", 0.1174, 0.3273, 0.4161], ["O", 0.5984, 0.3945, 0.7415], ["O", 0.737, 0.8712, 0.6273], ["O", 0.2128, 0.9509, 0.8366], ["O", 0.9973, 0.5721, 0.2384], ["O", 0.3694, 0.7368, 0.642], ["Hf", 0.2913, 0.1431, 0.8112], ["O", 0.0883, 0.2756, 0.5224], ["O", 0.17, 0.8226, 0.7194], ["Hf", 0.1376, 0.6678, 0.519], ["O", 0.9729, 0.8941, 0.6887], ["O", 0.1857, 0.1778, 0.3332], ["O", 0.6447, 0.7477, 0.3235], ["Ti", 0.3493, 0.5205, 0.7757], ["O", 0.3794, 0.5338, 0.4274], ["O", 0.2734, 0.8401, 0.2813], ["Hf", 0.8653, 0.7944, 0.5109], ["Hf", 0.0598, 0.4661, 0.807], ["O", 0.8917, 0.2906, 0.837], ["N", 0.9649, 0.5673, 0.7683], ["Ti", 0.079, 0.7302, 0.2812], ["O", 0.6035, 0.9926, 0.3267], ["Hf", 0.6961, 0.1893, 0.3687], ["O", 0.5905, 0.0471, 0.6385], ["O", 0.4636, 0.152, 0.5312], ["Ti", 0.3519, 0.5699, 0.5925], ["O", 0.8024, 0.0061, 0.7687], ["O", 0.6503, 0.6589, 0.4926], ["O", 0.2327, 0.5878, 0.746], ["Ti", 0.8236, 0.7741, 0.6405], ["O", 0.9569, 0.5646, 0.6513], ["Ti", 0.8244, 0.4784, 0.5837], ["Hf", 0.4788, 0.8641, 0.4635], ["O", 0.6728, 0.5673, 0.8544], ["Ti", 0.5933, 0.5271, 0.5503], ["Ti", 0.8329, 0.1929, 0.771], ["N", 0.1366, 0.1254, 0.7459], ["O", 0.6541, 0.8374, 0.878], ["N", 0.3962, 0.2647, 0.4328], ["O", 0.9469, 0.1551, 0.6202], ["O", 0.9856, 0.7077, 0.4832], ["O", 0.1184, 0.6575, 0.8573], ["Hf", 0.1604, 0.6519, 0.6766], ["Ti", 0.6403, 0.2466, 0.4959], ["O", 0.3893, 0.3738, 0.8074], ["N", 0.3831, 0.4243, 0.5467], ["O", 0.1746, 0.7546, 0.598], ["O", 0.246, 0.9856, 0.3825], ["O", 0.0442, 0.2435, 0.2446], ["Hf", 0.395, 0.2619, 0.3489], ["Ti", 0.7295, 0.9286, 0.3053], ["Hf", 0.1243, 0.2866, 0.6775], ["O", 0.9715, 0.4753, 0.5444], ["Hf", 0.9647, 0.3269, 0.4807], ["N", 0.5196, 0.056, 0.4335], ["Hf", 0.2768, 0.3368, 0.473], ["O", 0.9869, 0.9049, 0.578], ["O", 0.9468, 0.904, 0.4304], ["O", 0.7688, 0.2128, 0.5325], ["O", 0.4877, 0.2275, 0.8482], ["Ti", 0.8273, 0.9896, 0.4354], ["N", 0.1865, 0.1649, 0.6262], ["Hf", 0.7425, 0.0371, 0.5886], ["O", 0.5563, 0.918, 0.5429], ["Hf", 0.0377, 0.2658, 0.327], ["O", 0.3197, 0.6527, 0.5292], ["O", 0.784, 0.9655, 0.2319], ["O", 0.8288, 0.1599, 0.4283], ["N", 0.0771, 0.5318, 0.4441], ["Hf", 0.8089, 0.4702, 0.7139], ["O", 0.7089, 0.2415, 0.7382], ["N", 0.917, 0.8327, 0.8046], ["Ti", 0.0432, 0.0987, 0.5648], ["O", 0.536, 0.6483, 0.7691], ["O", 0.3764, 0.1181, 0.7364], ["O", 0.7644, 0.3531, 0.428], ["Hf", 0.3961, 0.9026, 0.5945], ["O", 0.7397, 0.6184, 0.6928], ["Hf", 0.0694, 0.7738, 0.7992], ["O", 0.8671, 0.2893, 0.3238], ["Ti", 0.5601, 0.3979, 0.82], ["N", 0.0001, 0.3128, 0.7356], ["O", 0.7557, 0.6084, 0.4], ["N", 0.899, 0.0361, 0.3468], ["N", 0.8534, 0.9942, 0.5159], ["Hf", 0.5871, 0.6224, 0.3911], ["Hf", 0.3946, 0.9401, 0.3448], ["Hf", 0.5428, 0.1891, 0.6782], ["O", 0.3361, 0.4226, 0.7057], ["O", 0.3018, 0.8745, 0.5027], ["Hf", 0.9063, 0.5702, 0.4167], ["N", 0.3556, 0.0544, 0.6276], ["O", 0.4976, 0.4603, 0.3377], ["O", 0.6414, 0.8499, 0.4272], ["O", 0.3472, 0.7627, 0.3941], ["Ti", 0.2249, 0.5464, 0.3957], ["N", 0.0128, 0.8608, 0.2779], ["O", 0.2314, 0.4648, 0.8385], ["O", 0.1716, 0.2059, 0.8683], ["Ti", 0.9514, 0.9783, 0.7547], ["Hf", 0.0493, 0.9716, 0.3515], ["Hf", 0.7042, 0.7448, 0.8222], ["O", 0.5108, 0.169, 0.3305], ["O", 0.5309, 0.6042, 0.622], ["O", 0.7309, 0.3436, 0.6385], ["Ti", 0.3568, 0.2148, 0.5858], ["N", 0.6711, 0.4114, 0.5276], ["N", 0.4988, 0.3442, 0.6353], ["Ti", 0.5295, 0.488, 0.6832], ["N", 0.7934, 0.6422, 0.5806], ["O", 0.1739, 0.4824, 0.3263], ["H", 0.9798, 0.8855, 0.2414], ["H", 0.9696, 0.4786, 0.2515], ["H", 0.8649, 0.0567, 0.2228], ["H", 0.1078, 0.305, 0.216], ["H", 0.1896, 0.7015, 0.8863], ["H", 0.1047, 0.1627, 0.8989], ["H", 0.6659, 0.9164, 0.8999], ["H", 0.1918, 0.3047, 0.8622]]}, "structure_after_r2scan": {"lattice_angstrom": [[11.0, 0.0, 0.0], [-5.5, 9.526, 0.0], [0.0, 0.0, 23.449]], "sites_fractional": [["Mo", 0.0944, 0.6417, 0.0519], ["S", 0.7613, 0.3084, 0.9848], ["S", 0.7622, 0.3089, 0.1183], ["Mo", 0.2619, 0.9754, 0.0523], ["S", 0.9282, 0.6418, 0.9847], ["S", 0.9271, 0.6422, 0.1177], ["Mo", 0.0954, 0.1423, 0.0523], ["S", 0.7622, 0.807, 0.9853], ["S", 0.7619, 0.808, 0.1182], ["Mo", 0.262, 0.4766, 0.0533], ["S", 0.9293, 0.1417, 0.9848], ["S", 0.9272, 0.1416, 0.1175], ["Mo", 0.4285, 0.8084, 0.0522], ["S", 0.0962, 0.4754, 0.9855], ["S", 0.0932, 0.4749, 0.1187], ["Mo", 0.4289, 0.3083, 0.0533], ["S", 0.096, 0.9762, 0.9854], ["S", 0.0946, 0.9749, 0.1188], ["Mo", 0.5949, 0.6414, 0.052], ["S", 0.264, 0.3118, 0.9877], ["S", 0.2614, 0.3087, 0.1197], ["Mo", 0.7618, 0.9743, 0.0514], ["S", 0.4277, 0.6412, 0.9857], ["S", 0.4298, 0.6432, 0.1193], ["Mo", 0.5951, 0.142, 0.0519], ["S", 0.2621, 0.8088, 0.9857], ["S", 0.261, 0.8078, 0.1188], ["Mo", 0.7615, 0.4751, 0.0515], ["S", 0.4277, 0.1422, 0.9859], ["S", 0.4289, 0.1408, 0.1193], ["Mo", 0.9284, 0.8086, 0.0516], ["S", 0.5931, 0.4733, 0.9857], ["S", 0.5965, 0.4759, 0.119], ["Mo", 0.9282, 0.3086, 0.0514], ["S", 0.5946, 0.9752, 0.9854], ["S", 0.5961, 0.9753, 0.1184], ["Hf", 0.2173, 0.0211, 0.6874], ["Hf", 0.3411, 0.068, 0.4658], ["O", 0.2267, 0.1331, 0.5166], ["O", 0.1951, 0.4842, 0.6294], ["O", 0.0367, 0.666, 0.3501], ["O", 0.1377, 0.3401, 0.4157], ["O", 0.6231, 0.4035, 0.7418], ["O", 0.7602, 0.8829, 0.6282], ["O", 0.2373, 0.9424, 0.8397], ["O", 0.0328, 0.6071, 0.229], ["O", 0.3917, 0.7447, 0.6435], ["Hf", 0.3159, 0.1361, 0.8145], ["O", 0.1067, 0.282, 0.5218], ["O", 0.1961, 0.8335, 0.7207], ["Hf", 0.1588, 0.679, 0.5219], ["O", 0.9947, 0.9006, 0.6856], ["O", 0.2161, 0.2025, 0.3319], ["O", 0.6741, 0.7591, 0.3282], ["Ti", 0.3624, 0.5125, 0.7744], ["O", 0.4018, 0.543, 0.4273], ["O", 0.2946, 0.8506, 0.2842], ["Hf", 0.8741, 0.7895, 0.5038], ["Hf", 0.0795, 0.4659, 0.8064], ["O", 0.9079, 0.2952, 0.8359], ["N", 0.0054, 0.5772, 0.7585], ["Ti", 0.1018, 0.7456, 0.2814], ["O", 0.6263, 0.0037, 0.3278], ["Hf", 0.7204, 0.2026, 0.3676], ["O", 0.6106, 0.0547, 0.6398], ["O", 0.4805, 0.158, 0.5318], ["Ti", 0.3737, 0.5863, 0.5953], ["O", 0.8183, 0.0035, 0.7736], ["O", 0.6512, 0.6652, 0.4963], ["O", 0.2547, 0.587, 0.7455], ["Ti", 0.846, 0.7825, 0.6369], ["O", 0.9741, 0.5754, 0.6476], ["Ti", 0.8393, 0.4831, 0.5816], ["Hf", 0.5006, 0.8743, 0.4649], ["O", 0.6882, 0.5734, 0.8553], ["Ti", 0.6036, 0.5315, 0.5523], ["Ti", 0.8505, 0.1923, 0.7714], ["N", 0.155, 0.1043, 0.7552], ["O", 0.6333, 0.82, 0.8714], ["N", 0.4109, 0.2696, 0.435], ["O", 0.9657, 0.1692, 0.6177], ["O", 0.0172, 0.7238, 0.4839], ["O", 0.114, 0.6449, 0.8583], ["Hf", 0.1715, 0.6566, 0.6797], ["Ti", 0.6546, 0.2536, 0.4948], ["O", 0.4021, 0.365, 0.806], ["N", 0.3979, 0.4307, 0.5489], ["O", 0.1968, 0.7647, 0.6006], ["O", 0.2662, 0.9956, 0.3831], ["O", 0.0654, 0.2569, 0.2431], ["Hf", 0.424, 0.2786, 0.3514], ["Ti", 0.7528, 0.9392, 0.3078], ["Hf", 0.1365, 0.3003, 0.6701], ["O", 0.9896, 0.4837, 0.5434], ["Hf", 0.9846, 0.3366, 0.4822], ["N", 0.5375, 0.0641, 0.4342], ["Hf", 0.2951, 0.3478, 0.4742], ["O", 0.9991, 0.9069, 0.5726], ["O", 0.9865, 0.9378, 0.4326], ["O", 0.7856, 0.2249, 0.5324], ["O", 0.5177, 0.2363, 0.8498], ["Ti", 0.8535, 0.0078, 0.437], ["N", 0.2002, 0.1676, 0.628], ["Hf", 0.7619, 0.0457, 0.5886], ["O", 0.576, 0.9254, 0.544], ["Hf", 0.0628, 0.285, 0.3257], ["O", 0.3419, 0.6626, 0.5302], ["O", 0.8043, 0.9735, 0.2335], ["O", 0.8473, 0.1747, 0.4288], ["N", 0.0984, 0.543, 0.445], ["Hf", 0.8312, 0.4802, 0.7115], ["O", 0.7364, 0.2507, 0.7366], ["N", 0.9272, 0.8226, 0.8022], ["Ti", 0.0625, 0.0989, 0.5638], ["O", 0.5548, 0.6337, 0.7637], ["O", 0.4019, 0.1228, 0.7386], ["O", 0.7784, 0.368, 0.4253], ["Hf", 0.4184, 0.9124, 0.5966], ["O", 0.7618, 0.6266, 0.6902], ["Hf", 0.0884, 0.7764, 0.7995], ["O", 0.8899, 0.3025, 0.3226], ["Ti", 0.5777, 0.4031, 0.8199], ["N", 0.0217, 0.3053, 0.7368], ["O", 0.8021, 0.6605, 0.4194], ["N", 0.9232, 0.0542, 0.3472], ["N", 0.8697, 0.0055, 0.5163], ["Hf", 0.6162, 0.6406, 0.398], ["Hf", 0.4181, 0.9531, 0.3466], ["Hf", 0.5638, 0.198, 0.6798], ["O", 0.3483, 0.4208, 0.7038], ["O", 0.3244, 0.8836, 0.5046], ["Hf", 0.9306, 0.5799, 0.4181], ["N", 0.3773, 0.0647, 0.6288], ["O", 0.5518, 0.4763, 0.3468], ["O", 0.6674, 0.8641, 0.4286], ["O", 0.3697, 0.7736, 0.3952], ["Ti", 0.2478, 0.5604, 0.3964], ["N", 0.037, 0.8772, 0.2815], ["O", 0.2458, 0.4583, 0.838], ["O", 0.1943, 0.1993, 0.8718], ["Ti", 0.9669, 0.9742, 0.7547], ["Hf", 0.0786, 0.9982, 0.3527], ["Hf", 0.714, 0.7446, 0.8194], ["O", 0.5324, 0.1805, 0.3316], ["O", 0.5512, 0.6116, 0.6232], ["O", 0.7486, 0.353, 0.6385], ["Ti", 0.3737, 0.2189, 0.5884], ["N", 0.6848, 0.4187, 0.5266], ["N", 0.5156, 0.3513, 0.6372], ["Ti", 0.5497, 0.4977, 0.6851], ["N", 0.8117, 0.6486, 0.5772], ["O", 0.1996, 0.4995, 0.3263], ["H", 0.9767, 0.8801, 0.2491], ["H", 0.0071, 0.5107, 0.2361], ["H", 0.8846, 0.0658, 0.2249], ["H", 0.1377, 0.2736, 0.216], ["H", 0.1742, 0.6843, 0.8911], ["H", 0.1041, 0.1438, 0.8898], ["H", 0.6417, 0.9039, 0.8877], ["H", 0.2092, 0.2948, 0.863]]}, "definitions": "The barrier for holes is the channel's valence edge less the insulator's, and that for electrons is the insulator's conduction edge less the channel's. By our own rule, the glass's valence edge passes over one filled level for every 20 anions, which in oxides usually puts it 0.2 to 0.7 eV under the highest, and with nitrogen can put it further. Its conduction edge passes over up to as many empty levels that are spread over fewer than ten atoms.", "run_times": ["r²SCAN and HSE06 on the channel in our DFT code, 2 runs (3 to 12 atoms): 8 to 30 s each on 16 vCPUs (AMD EPYC, Intel Xeon).", "melt, quench and vibrations of the glass with PET-MAD, 6 runs (104 atoms): 2,170 to 2,314 s each on 4 vCPUs (AMD EPYC).", "r²SCAN relaxation of the glass in our DFT code, 6 runs (104 atoms): 270 to 651 s each on 16 vCPUs (AMD EPYC, Intel Xeon).", "levels of the glass in our DFT code, once with HSE06 and twice with dielectric-dependent PBE0, 6 runs (104 atoms): 491 to 787 s each on 16 vCPUs (AMD EPYC).", "melt and quench of the film with PET-MAD, 16 runs (124 atoms): 1,857 to 2,975 s each on 4 vCPUs (AMD EPYC).", "relaxation of the sheet on the film with PET-MAD and D3, 16 runs (160 atoms): 439 to 855 s each on 4 vCPUs (AMD EPYC).", "r²SCAN+rVV10 relaxation of the stack in our DFT code, 16 runs (160 atoms): 104 to 198 s each on 16 vCPUs (AMD EPYC, Intel Xeon)."]}